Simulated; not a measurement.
{"formula": "AlP", "space_group": "F-43m", "property": "relaxed structure and ground state", "method": {"name": "r²SCAN", "program": "VASP 6.6.1", "in_general": "The crystal is relaxed with density functional theory in VASP, a plane-wave PAW code, using r²SCAN, a meta-GGA functional, with spin. DFT starts from a learned potential's guess (PET-MAD or PET-OMat) where that lies near the starting structure, and from the starting structure too where the guess goes far. A few collinear magnetic orders are tried wherever a moment survives, and the relaxation keeps the starting symmetry unless such an order lowers it. All this is at 0 K, for perfectly ordered crystals, without zero-point energy, spin–orbit coupling, a Hubbard U or long-range dispersion forces. VASP gives the energies, forces and stresses, and our own optimiser moves the atoms and the cell, with the stress corrected for the finite cutoff."}, "structure": {"cell": {"a": 5.476}, "sites": [["Al", "4a", 0, 0, 0], ["P", "4c", 0.25, 0.25, 0.25]], "relaxed_in": "r²SCAN", "starting_structure": "a measured one from the Crystallography Open Database", "before_relaxation": {"space_group": "F-43m", "cell": {"a": 5.451}, "sites": [["Al", "4a", 0, 0, 0], ["P", "4c", 0.25, 0.25, 0.25]]}}, "values": {"volume_Å3_per_atom": 20.53, "density_g_per_cm3": 2.34, "formation_energy_eV_per_atom": -0.745, "cohesive_energy_eV_per_atom": 4.24, "band_gap_eV": 1.92, "least_direct_gap_eV": 3.91, "magnetic_order": "none"}, "measured": ["Measured at an unlisted temperature: a = 5.451 Å (Wyckoff, Crystal Structures, volume 1, 1963; COD 9008831). That cell is probably in the old kX units, and so may be 0.2% too short. The relaxed volume is 1.4% larger."], "notes_on_the_results": {"notes": ["Relaxed AlP: space group F-43m, 2 atoms in the primitive cell, 20.53 Å³ per atom, 2.34 g/cm³", "Neighbours: Al has 4 P at 2.37 Å [AlP₄ tetrahedron]. P has 4 Al at 2.37 Å. The shortest Al–Al distance is 3.87 Å.", "Formation energy: −0.745 eV per atom, from fcc Al (space group Fm-3m) and black P (space group Cmce; measured enthalpies start from red P or else from white P, which lies higher).", "Cohesive energy: 4.24 eV per atom, from free atoms. The elements' own are Al 3.60, P 3.40.", "Magnetism: no moments survive from a start with parallel spins.", "Band gap (r²SCAN): 1.92 eV, indirect, from Γ to X. The least direct gap is 3.91 eV, at Γ."]}, "run_times": {"this_calculation": ["The learned potential PET-MAD, first guess at the structure, which DFT may not use (2 atoms): 13 s on 4 vCPUs (AMD EPYC).", "VASP, r²SCAN single point, 2 runs (2 atoms): 16 s (8×8×8 k-mesh) and 17 s (5×5×5 k-mesh, spin-polarised, light settings) on 4 vCPUs (Intel Xeon).", "The learned potential PET-OMat, finite-difference Hessian to precondition DFT's relaxation (2 atoms): 9 s on 4 vCPUs (AMD EPYC).", "VASP, r²SCAN relaxation (2 atoms, 5×5×5 k-mesh, 2 steps): 22 s on 4 vCPUs (Intel Xeon).", "VASP, r²SCAN single point with band energies (2 atoms, 6×6×6 k-mesh, bands at 117 k-points): 41 s on 4 vCPUs (Intel Xeon).", "Together these used 7.9 vCPU-minutes."]}}